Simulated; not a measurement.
{"formula": "PdVTe2", "space_group": "Pmna", "property": "plasma frequency and Fermi velocity", "method": {"name": "r²SCAN+rVV10", "program": "The DFT code and BoltzTraP2 26.3.1", "known_error": "In our tests on 28 metals, its plasma frequencies missed the measured ones by 13% in the median and were mostly too high, most of all in the magnets Fe and FeSn, at 1.7 and 2.6 times the measured."}, "notes": ["BoltzTraP2 interpolated the bands from 260 irreducible k-points. The sums over the Fermi surface are at 300 K, without spin–orbit coupling. The plasma frequency is Drude's, unscreened. All electrons are taken to have one mean free path λ, which isn't calculated. Correlations that make electrons heavier are left out.", "These are the figures of the magnetic order that is given, and can change much with that order.", "The remaining notes are on the crystal's structure and ground state.", "A non-collinear magnetic order, of which none was calculated, may be lower.", "r²SCAN+rVV10 can give a metal moments that are too large, or that the real one lacks, and can choose the wrong order."], "caution": "The crystal's structure or ground state is in some doubt; see the notes after the results.", "structure": {"cell": {"a": 8.427, "b": 7.178, "c": 6.237}, "sites": [["Pd", "4h", 0, 0.1343, 0.1555], ["V", "4e", 0.2872, 0, 0], ["Te", "4g", 0.25, 0.3303, 0.25], ["Te", "4h", 0, 0.2189, 0.7304]], "relaxed_in": "r²SCAN+rVV10", "starting_structure": "a calculated one, made by putting other elements into a structure from the Materials Project or the Crystallography Open Database and relaxing it with the learned potential PET-OMat"}, "values": {"plasma_frequency_eV": 1.05, "rms_fermi_velocity_1e5_m_per_s": 1.86, "resistivity_times_mean_free_path_1e-16_ohm_m2": 90.8, "lowest_plasma_frequency_eV": 0.92, "highest_plasma_frequency_eV": 1.16, "resistivity_times_mean_free_path_along_best_axis_1e-16_ohm_m2": 70.0, "resistivity_times_mean_free_path_along_worst_axis_1e-16_ohm_m2": 112}, "ground_state": {"method": "r²SCAN+rVV10", "program": "dft", "energy_above_hull_meV_per_atom": 142, "magnetic_order": "antiferromagnetic"}, "notes_on_the_results": {"notes": ["The plasma frequency is 1.16 eV along c, 1.05 along b and 0.92 along a, with a root mean square of 1.05. On their own k-mesh, these sums have 0.29 states per eV and atom at the Fermi level.", "The resistivity times λ is 70.0 × 10⁻¹⁶ Ω m² along c, 102 along b and 112 along a, with a harmonic mean of 90.8.", "The remaining notes are on the crystal's structure and ground state.", "Against the structure on which the magnetic orders were first compared, the lowest one's relaxation strains the crystal by up to 1.3% and shifts atoms by up to 0.08 Å."]}, "run_times": {"this_property": ["r²SCAN+rVV10 single point with band energies, 5 runs (16 atoms, 256 k-points, spin-polarised): from 45 s (bands at 45 k-points) to 3.7 min (bands at 320 k-points) on 16 vCPUs (AMD EPYC), summing to 9.9 min.", "BoltzTraP2, band interpolation and Boltzmann transport, 3 runs (16 atoms): from 4 s (10 bands, 108 irreducible k-points) to 5 s (12 bands, 45 irreducible k-points) on 4 vCPUs (Intel Xeon), summing to 13 s.", "Together these used 2.7 vCPU-hours."]}}